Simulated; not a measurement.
{"series": "Ions by the loss of X from In(PH3)X2, in the gas", "what_changes": "the ligand X", "about": "These values are gathered from the members' own records, and the series may have further members that aren't given here. A pair of members is compared in the methods that have both. The methods disagree on it if two put it in opposite orders, each by more than any stated margin, and it's otherwise too close to tell if one is within that margin. Signs are counted likewise. A percentage is null where the mean size is within the margin. Agreement between methods doesn't show that they're right.", "quantities": [{"quantity": "the threshold at 0 K of dissociative attachment, with the electron on what is lost, in eV"}, {"quantity": "the threshold at 0 K of dissociative ionisation, in eV", "methods_and_checks": ["A threshold is the least energy that an electron has to bring for the parts at rest, with no barrier or resonance calculated, and a negative one means that the step gives out energy. Single points in PySCF, in a triple-zeta basis with diffuse functions (quadruple zeta for CCSD(T)), on ωB97X-D3(BJ) structures, with a shared spin–orbit shift and, unless the value is vertical, zero-point energy. A member may never have been made. Each ion has the lowest form that any start reached. Other isomers weren't searched for, and may lie lower. The check that follows covers only the members that are marked as within it. On 16 measured thresholds of dissociative ionisation (of halomethanes, three hydrides and three carbonyls), ωB97M-V is off by a mean of 0.25 eV (2.1%), which passes the limit of 3% that was set beforehand, as do its trends."], "members": [{"member": "e⁻ + InMe2(PH3) → InMe(PH3)⁺ + CH3 + 2 e⁻ (X = Me)", "ωB97M-V": 8.05, "PBE0-D3(BJ)": 7.91, "r²SCAN-D4": 7.83, "B2GP-PLYP-D3(BJ)": 7.86, "CCSD(T)": 8.04}, {"member": "e⁻ + InCl2(PH3) → InCl(PH3)⁺ + Cl + 2 e⁻ (X = Cl)", "ωB97M-V": 10.43, "PBE0-D3(BJ)": 10.35, "r²SCAN-D4": 10.45, "B2GP-PLYP-D3(BJ)": 10.31, "CCSD(T)": 10.4}], "agreement": {"margin": 0.05, "all methods": {"on_each_member's_sign": {"agree": 2, "disagree": 0}, "on_each_pair's_order": {"agree": 1, "disagree": 0}}, "PBE0-D3(BJ) against ωB97M-V": {"on_each_member's_sign": {"agree": 2, "disagree": 0}, "on_each_pair's_order": {"agree": 1, "disagree": 0}, "mean_difference": -0.11, "mean_absolute_difference_as_percent_of_the_mean_size": 1.2, "mean_absolute_difference_in_changes_between_members_as_percent_of_their_mean_size": 2.5}, "r²SCAN-D4 against ωB97M-V": {"on_each_member's_sign": {"agree": 2, "disagree": 0}, "on_each_pair's_order": {"agree": 1, "disagree": 0}, "mean_difference": -0.1, "mean_absolute_difference_as_percent_of_the_mean_size": 1.3, "mean_absolute_difference_in_changes_between_members_as_percent_of_their_mean_size": 10.1}, "B2GP-PLYP-D3(BJ) against ωB97M-V": {"on_each_member's_sign": {"agree": 2, "disagree": 0}, "on_each_pair's_order": {"agree": 1, "disagree": 0}, "mean_difference": -0.155, "mean_absolute_difference_as_percent_of_the_mean_size": 1.7, "mean_absolute_difference_in_changes_between_members_as_percent_of_their_mean_size": 2.9}, "CCSD(T) against ωB97M-V": {"on_each_member's_sign": {"agree": 2, "disagree": 0}, "on_each_pair's_order": {"agree": 1, "disagree": 0}, "mean_difference": -0.02, "mean_absolute_difference_as_percent_of_the_mean_size": 0.2, "mean_absolute_difference_in_changes_between_members_as_percent_of_their_mean_size": 0.8}}}, {"quantity": "the threshold at 0 K of dissociative attachment, with the electron on what remains, in eV"}]}